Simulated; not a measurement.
{"formula": "CsOH", "space_group": "Cmc2_1", "property": "relaxed structure and ground state", "method": {"name": "vdW-DF3-opt2", "program": "VASP 6.6.1", "in_general": "The crystal is relaxed with density functional theory in VASP, a plane-wave PAW code, using vdW-DF3-opt2, a nonlocal van der Waals functional, with spin. DFT starts from a learned potential's guess (PET-MAD or PET-OMat) where that lies near the starting structure, and from the starting structure too where the guess goes far. A few collinear magnetic orders are tried wherever a moment survives, and the relaxation keeps the starting symmetry unless such an order lowers it. All this is at 0 K, for perfectly ordered crystals, without zero-point energy, spin–orbit coupling or a Hubbard U. VASP gives the energies, forces and stresses, and our own optimiser moves the atoms and the cell, with the stress corrected for the finite cutoff.", "caveats": ["At room temperature it is in Cmcm, with each H in one of two places at random. This is an ordered model of it."]}, "structure": {"cell": {"a": 4.313, "b": 11.292, "c": 4.408}, "sites": [["Cs", "4a", 0, 0.1397, 0], ["O", "4a", 0, 0.4086, 0.0309], ["H", "4a", 0, 0.4683, 0.8676]], "relaxed_in": "vdW-DF3-opt2", "starting_structure": "a calculated one from the Materials Project", "before_relaxation": {"space_group": "Cmc2_1", "cell": {"a": 4.322, "b": 11.383, "c": 4.504}, "sites": [["Cs", "4a", 0, 0.1384, 0], ["O", "4a", 0, 0.4083, 0.0287], ["H", "4a", 0, 0.467, 0.8709]]}}, "values": {"volume_Å3_per_atom": 17.89, "density_g_per_cm3": 4.64, "formation_energy_eV_per_atom": -1.418, "band_gap_eV": 3.87, "least_direct_gap_eV": 3.87, "magnetic_order": "none"}, "notes_on_the_results": {"notes": ["Relaxed CsOH: space group Cmc2_1, 6 atoms in the primitive cell, 17.89 Å³ per atom, 4.64 g/cm³", "Neighbours: Cs has 7 O (3 at 3.04, 2 at 3.23 and 2 at 3.39 Å). O has 1 H at 0.99 Å and 7 Cs (3 at 3.04, 2 at 3.23 and 2 at 3.39 Å). H has 1 O at 0.99 Å, and faces 1 O at 2.03 Å (O–H···O 180°). The shortest Cs–Cs distance is 3.85 Å.", "Formation energy: −1.418 eV per atom, from bcc Cs (space group Im-3m), O₂ molecules and H₂ molecules.", "Magnetism: no moments survive from a start with parallel spins.", "Band gap (vdW-DF3-opt2): 3.87 eV, direct, at Γ."]}, "run_times": {"this_calculation": ["VASP, vdW-DF3-opt2 single point, 2 runs (6 atoms): 23 s (48 k-points, spin-polarised, light settings) and 34 s (200 k-points) on 16 vCPUs (Intel Xeon).", "The learned potential PET-OMat, finite-difference Hessian to precondition DFT's relaxation (6 atoms): 9 s on 4 vCPUs (AMD EPYC).", "VASP, vdW-DF3-opt2 relaxation (6 atoms, 48 k-points, 6 steps): 1.9 min on 16 vCPUs (AMD EPYC).", "VASP, vdW-DF3-opt2 single point with band energies (6 atoms, 100 k-points, bands at 118 k-points): 35 s on 16 vCPUs (AMD EPYC).", "Together these used 55 vCPU-minutes."]}}